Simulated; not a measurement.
{"formula": "K3Nb(O2)4", "space_group": "I-42m", "property": "piezoelectric response", "method": {"name": "r²SCAN, from the Berry phases and stresses of strained cells, the Born charges and the vibrations at Γ, at 0 K", "program": "dft", "known_error": "In our tests of r²SCAN on three crystals like wurtzite, d₃₃ was 2 to 20% from the measured one, and a soft crystal's coefficients, or those whose electrons' and atoms' parts largely cancel, can be much further off."}, "notes": ["The coefficients are the independent ones of one domain, in Voigt's notation, with x along a and y in the plane of a and b. e is for a held strain, and d for a free crystal. Both change sign in the inverted crystal.", "The remaining notes are on the crystal's structure and ground state.", "In a wide-gap oxide of Ti, V, Nb, Ta, Mo or W, the gap in r²SCAN is typically 0 to 15% below the measured edge of absorption, by our tests."], "caution": "Some of these results are doubtful; see the notes after them.", "values": {"largest_longitudinal_e_C_per_m2": 0.38, "largest_longitudinal_d_pC_per_N": 12.5, "largest_shear_d_pC_per_N": null, "size_of_hydrostatic_d_pC_per_N": 0.0, "largest_longitudinal_g_mV_m_per_N": 136, "largest_thickness_coupling_k2_percent": null, "largest_shear_thickness_coupling_k2_percent": null, "largest_clamped_film_e31f_C_per_m2": 0.88, "largest_harvesting_figure_GPa": null, "e_C_per_m2": {"e14": -0.14, "e36": -0.71}, "d_pC_per_N": null, "elastic_constants_GPa": {"C11": 89.3, "C12": 28.7, "C13": 16.9, "C33": 54.5, "C44": 12.7, "C66": 16.7}}, "structure": {"cell": {"a": 6.814, "c": 7.749}, "sites": [["K", "2a", 0, 0, 0], ["K", "4d", 0, 0.5, 0.25], ["Nb", "2b", 0, 0, 0.5], ["O", "8i", 0.1402, 0.1402, 0.309], ["O", "8i", 0.2127, 0.2127, 0.478]], "relaxed_in": "r²SCAN", "starting_structure": "a calculated one from the Materials Project"}, "ground_state": {"method": "r²SCAN", "program": "dft", "energy_above_hull_meV_per_atom": 95, "magnetic_order": "none"}, "notes_on_the_results": {"notes": ["Strain coefficients, for a free crystal, as calculated but too unsure to count: d₁₄ = −10.9 and d₃₆ = −42.9 pC/N.", "The longitudinal e is largest in size along (x, y, z) = (0.58, 0.58, 0.58), at −0.38 C/m². Of that, +0.18 comes from the electrons with the atoms held, and −0.56 from the atoms' shifts.", "The coupling k² of a plate's longitudinal thickness vibration is too unsure to count as a result, since a strain or a vibration is so soft that a small error in its stiffness would change it by more than a quarter. A shear thickness vibration's k² is too unsure to count as a result, since a small error in the forces would change it by more than a quarter.", "In a film that its substrate holds in the plane, the transverse coefficient e₃₁,f, which is the charge on its faces for a stretch in the plane, is up to 0.88 C/m² in size, with the film's normal along (x, y, z) = (0.34, 0.34, 0.87). With that normal, e₃₁,f is +0.88 C/m² for a stretch along (x, y, z) = (0.71, −0.71, 0.00), against −0.18 for one across that. Of the +0.88, −0.25 comes from the electrons with the atoms held, and +1.13 from the atoms' shifts, to which the vibration at 44 cm⁻¹ (78% K and 15% O, by kinetic energy) gives +0.82. Its square over the permittivity is too unsure to count as a result, since a small error in the forces would change that by more than a quarter.", "The strain coefficients d are too unsure to count one by one, since together they would change by more than a quarter with C₁₁, C₂₂, … C₆₆ each 1 GPa stiffer and the vibrations stiffer by their likely error. Most of that change comes from the vibrations, the lowest of which is at 44 cm⁻¹. So stiffened, the largest shear coefficient would be 30.0 pC/N. The largest longitudinal d is less sensitive, and is 12.5 pC/N in size, with the field along (x, y, z) = (0.58, 0.58, 0.58). A plate's largest voltage coefficient g is less sensitive, and is 136 mV m/N in size, with the field along (x, y, z) = (0.64, 0.64, 0.42). The crystal isn't polar, so an equal pressure on all sides gives no polarisation.", "Those oversensitive figures came out as follows: the longitudinal k² 2.9%, the shear k² 10.5%, e₃₁,f²/ε 5.6 GPa and the largest shear coefficient 42.9 pC/N."]}, "run_times": {"this_property": ["r²SCAN DFPT Γ-point phonons, permittivity and Born charges with their ground state (12 atoms, 75 k-points, further k-points of its own for the field's response): 23 s on 16 vCPUs (AMD EPYC).", "r²SCAN single point with Berry-phase polarisation, 5 runs (12 atoms, 4×4×4 k-mesh): 12 to 23 s each on 4 vCPUs (Intel Xeon), summing to 90 s.", "Together these used 12 vCPU-minutes."]}}